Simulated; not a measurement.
{"formula": "Y2Pt4AuSi3", "space_group": "P-4m2", "property": "Mössbauer parameters", "of": {"nucleus": "197Au"}, "method": {"name": "r²SCAN", "program": "dft", "known_error": "Those of linear gold(I) were 11 to 38% too small, and those of square-planar gold(III) up to 1.9 mm/s off, most of all where the measured one is near zero."}, "notes": ["Spin–orbit coupling is left out, which can move the gradients at and beside Pt and Au. In our tests it moved some heavy elements' by next to nothing, and Bi's in Bi₂Se₃ by over half."], "values": {"sites": {"Au": {"isomer_shift_mm_per_s": null, "quadrupole_splitting_mm_per_s": -0.82, "Vzz_1e21_V_per_m2": -7.71, "asymmetry": 0, "Vzz_axis": "along c"}}}, "structure": {"cell": {"a": 4.092, "c": 10.674}, "sites": [["Y", "2g", 0, 0.5, 0.2523], ["Pt", "1a", 0, 0, 0], ["Pt", "1b", 0.5, 0.5, 0], ["Pt", "2g", 0, 0.5, 0.6601], ["Au", "1c", 0.5, 0.5, 0.5], ["Si", "1d", 0, 0, 0.5], ["Si", "2g", 0, 0.5, 0.8736]], "relaxed_in": "r²SCAN", "starting_structure": "a calculated one from the Alexandria database"}, "ground_state": {"method": "r²SCAN", "program": "dft", "energy_above_hull_meV_per_atom": 102, "magnetic_order": "none"}, "notes_on_the_results": {"notes": ["The parameters are for atoms at rest. Velocities are for the γ ray of 77.3 keV. The splitting has the sign of eQVzz, for the ground level's tabulated quadrupole moment Q of +547 mb (Stone, IAEA, INDC(NDS)-0833, 2021).", "At Au the isomer shift comes out as +2.19 mm/s.", "By Löwdin's projections in the DFT code, Au's d orbitals hold 9.61 electrons, and dxy + dx²−y² − (dxz + dyz)/2 − dz² is −0.01, with z along the axis of Vzz. These counts move charge from anions to cations, so they compare only between sites with like neighbours, and to about 0.03 electron. A positive imbalance makes Vzz more positive, but uneven p orbitals, which aren't counted, often outweigh it.", "The isomer shift is against a source in Pt, from the density at the nucleus by a straight line that is fitted to the measured shifts of 12 sites. It misses those by nearly a fifth of their range, so the shift isn't given as a value."]}, "run_times": {"this_property": ["r²SCAN single point with electric field gradients (10 atoms, 2,250 k-points): 1.9 min on 4 vCPUs (Intel Xeon).", "r²SCAN single point with electric field gradients on a coarser k-mesh as a check (10 atoms, 968 k-points): 2.1 min on 4 vCPUs (Intel Xeon).", "r²SCAN single point (10 atoms, 486 k-points): 45 s on 4 vCPUs (Intel Xeon).", "Together these used 19 vCPU-minutes."]}}